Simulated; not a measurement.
{"formula": "TiRuSi", "space_group": "Pnma", "property": "phonon-limited electrical resistivity", "method": {"name": "An attempt at harmonic phonons and their coupling to the electrons by linear response in r²SCAN, without spin–orbit coupling, and then at the Boltzmann equation, whose result our own script scales to the converged plasma energy", "program": "dft"}, "notes": ["The DFT code relaxed the crystal again in r²SCAN, where its volume is the same. Linear response gave its harmonic phonons and their coupling to the electrons, on a mesh that stands for a supercell 12 Å wide. The electrons' smearing of 0.4 eV, with which the phonons were calculated, can hide a weak charge-density wave. For the sums over the Fermi surface, the phonons and their coupling were interpolated onto a much denser mesh.", "The remaining notes are on the crystal's structure and ground state.", "The crystal lies 55 meV per atom above another structure of this formula, a measured one (COD 1523929) in space group Ima2.", "A real form can lie above another if it is made at high pressure or temperature. DFT can also misrank two forms, as r²SCAN puts rutile above anatase, and hcp Co above bcc."], "caution": "Some of these results are doubtful; see the notes after them.", "values": {"resistivity_300K_microohm_cm": null}, "structure": {"cell": {"a": 6.122, "b": 3.973, "c": 7.114}, "sites": [["Ti", "4c", 0.0086, 0.25, 0.1922], ["Ru", "4c", 0.163, 0.25, 0.5559], ["Si", "4c", 0.2775, 0.25, 0.8796]], "relaxed_in": "r²SCAN", "starting_structure": "a calculated one from the Materials Project"}, "ground_state": {"method": "r²SCAN", "program": "dft", "energy_above_hull_meV_per_atom": 55, "magnetic_order": "none"}, "notes_on_the_results": {"notes": ["No value is given. It is a semimetal or a poor metal, with a plasma energy of 1.4 eV in r²SCAN, whose few carriers depend too much on the functional and the mesh.", "The run's numbers follow all the same. They may be far off.", "By the Boltzmann equation, phonons give a perfect crystal 186 μΩ cm at 300 K, as the inverse of its mean conductivity. It is 281 along a, 156 along b and 162 along c.", "Carriers, in r²SCAN: a plasma energy of 1.35 eV, 0.21 states per eV per atom at the Fermi level, and a root mean square speed of 0.22 × 10⁶ m/s. The plasma energy is a root mean square over directions. It is 1.08 along a, 1.42 along b and 1.52 along c. The density of states is averaged over much less than 0.1 eV, and a mean over that range differs from it.", "Scattering: λ = 0.28, and λ_tr = 0.30 with each collision counted by how much it turns the current. Half of λ_tr comes from phonons under 16.6 meV. The lifetime, by Drude's formula, is 14.4 fs.", "In μΩ cm, the resistivity is 1207 λ_tr over the square of the plasma energy in eV, times 0.95 for how fully 300 K excites the phonons, and times 0.99 for the rest: the current favours the states that scatter least, and the bands change within kT of the Fermi level. With only the temperature and the phonons' excitation changed, as in Ziman's formula, it rises by 0.369% per K at 300 K, and falls to 28.2 μΩ cm at 77 K, where that formula errs high. Half of the resistivity at 77 K comes from phonons under 13.3 meV.", "The mean free path, weighted by the current, is 3.72 nm. A square wire 8 nm wide along c, the best of three directions at right angles, would have 204 μΩ cm, if its walls scatter every electron diffusely. Wires in other directions may differ: in our two tests on cubic metals, they gave up to 7% more in NiAl, and about twice as much in ReO₃.", "By Drude's formula, the resistivity is scaled from the plasma energy on the Fermi surface's mesh to the converged one. The mean free path isn't scaled, and its change with the mesh isn't given. With an eighth of the points on the mesh for the Fermi surface, the resistivity comes out 1% lower, and the wire's differs by 1%. The full mesh's density of states is within 3% of the converged one. The phonons' own mesh wasn't refined. At q = (0, 0, 0.5), q = (0, 0.5, 0), q = (0, 0.5, 0.5), q = (0.5, 0, 0.5), q = (0.5, 0.5, 0) and q = (0.5, 0.5, 0.5) in the reciprocal axes of the cell that is given, where a distortion would double the primitive cell, the phonons are merely interpolated, so an instability there could be missed."], "on_the_method": {"known_error": "In our tests it gave 0.35 to 1.6 times the measured resistivities of 37 compounds, and typically 0.85 times. Those runs had passed the checks that this one failed."}}, "run_times": {"this_property": ["r²SCAN single point (12 atoms, 48 k-points): 14 s on 4 vCPUs (Intel Xeon).", "r²SCAN single point (12 atoms, 540 k-points): 6 s on 16 vCPUs (AMD EPYC).", "r²SCAN relaxation (12 atoms, 224 k-points, 3 steps): 12 s on 16 vCPUs (Intel Xeon).", "r²SCAN DFPT electron–phonon coupling with its ground state, Boltzmann resistivity and Eliashberg equations (12 atoms, 324 k-points, 12-point q-mesh, 6,144-point fine k- and q-mesh): 28 min on 60 vCPUs (AMD EPYC).", "Together these used 28 vCPU-hours."]}}